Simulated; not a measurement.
{"formula": "VCrB2", "space_group": "Amm2", "property": "orbital make-up of the electronic states", "method": {"name": "r²SCAN, with Löwdin's projections of the states", "program": "our DFT code", "known_error": "In our tests on 61 crystals, our DFT code and VASP agreed within 0.05 eV on a centre and 1 point on a share nine times in ten, but another choice of orbitals often changes a share by 10 to 60% of itself, and typically moves a centre by 0.1 eV, or by 0.3 for an early metal's d and 0.7 for a metal's p."}, "notes": ["Our DFT code projects the states on free atoms' orbitals, made orthogonal by Löwdin's method, and our own script averages over energy, so counts and shares are approximate.", "A shell's centre is the mean energy of the middle 80% of its filled states, over all its element's atoms, and its marks are the means around their 10% and 90% points. Its count includes its share of the bonds, so a formally empty shell has one too.", "Energies are from the Fermi level, and states are counted down to −17 eV. A shell may have gaps between its marks, so its centre is a mean and needn't be a level. Weight in a distant band can pull a mark far out, and the centre too.", "Densities of states are of both spins, and are converged to about 5%, except beside narrow peaks and in dips. Those at the Fermi level are averaged over about 0.1 eV, so beside a steep edge they take in its tail.", "The rest of the states lies in shells that aren't named, such as most elements' outer s, or in no orbital, as between the atoms. Most metals' empty p shells aren't projected on, so their neighbours' counts and shares take in part of that weight.", "The remaining notes are on the crystal's structure and ground state.", "r²SCAN puts the magnetic metals Cr, Fe and Co too low in energy beside many of their compounds, so one that has been made can seem unstable, most of all where that element is among its competing phases."], "values": {"filled_shells": {"V 3d": {"electrons_per_atom": 3.9, "centre_eV": -2.95, "lower_mark_eV": -6.5, "upper_mark_eV": -0.7}, "Cr 3d": {"electrons_per_atom": 5.2, "centre_eV": -2.84, "lower_mark_eV": -6.3, "upper_mark_eV": -0.7}, "B 2p": {"electrons_per_atom": 2.6, "centre_eV": -5.13, "lower_mark_eV": -9.6, "upper_mark_eV": -2.7}}, "states_at_the_fermi_level_per_eV_per_atom": 0.55, "mean_states_per_eV_per_atom_in_ranges_from_the_fermi_level": {"−1.5 to 0 eV": 0.34, "−0.3 to 0 eV": 0.43, "0 to 0.3 eV": 0.57, "0 to 1.5 eV": 0.87}, "shares_at_the_fermi_level_percent": {"Cr 3d": 48, "V 3d": 43, "B 2p": 8, "the rest": 2}, "states_at_the_fermi_level_per_eV_per_atom_of_its_element": {"V 3d": 0.94, "Cr 3d": 1.05, "B 2p": 0.085}}, "structure": {"cell": {"a": 2.926, "b": 2.971, "c": 7.891}, "sites": [["V", "2a", 0, 0, 0], ["Cr", "2b", 0.5, 0, 0.2938], ["B", "2a", 0, 0, 0.7118], ["B", "2b", 0.5, 0, 0.5847]], "relaxed_in": "r²SCAN", "starting_structure": "a calculated one from the Materials Project"}, "ground_state": {"method": "r²SCAN", "program": "our DFT code", "energy_above_hull_meV_per_atom": 1, "magnetic_order": "none"}, "notes_on_the_results": {"notes": ["Within 1.5 eV of the Fermi level the density of states, per eV and atom and averaged over about 0.1 eV, is highest (1.45) at +1.10 eV. Within 1.5 eV of the Fermi level it is lowest (0.21) at −0.80 eV."]}, "run_times": {"this_property": ["Our DFT code, r²SCAN single point with density of states (4 atoms, 2,028 k-points, 12,672-point k-mesh for the density of states): 16 s on 16 vCPUs (AMD EPYC)."]}}